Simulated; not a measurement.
{"formula": "ScNi4Rh", "space_group": "F-43m", "property": "electric field gradients and quadrupole couplings", "method": {"name": "r²SCAN", "program": "our DFT code", "known_error": "In our tests on 74 crystals, none a known magnet or with a U, 83 quadrupole couplings lay typically 10% from the measured ones, but small ones can be far off, and in four salts with nearly degenerate d orbitals Fe's Mössbauer splittings were mostly 1.6 to 3 times too large."}, "notes": ["The gradients are for atoms at rest. Vzz is the tensor's principal value of largest size. A coupling is the size of eQVzz/h, for the isotope's tabulated quadrupole moment Q (Stone, IAEA, INDC(NDS)-0833, 2021).", "The gradient at Ni is less sure than the known error says. In our repeats of gradients over 0.3 × 10²¹ V/m² that passed our other checks, our DFT code's and VASP's sizes differed by over a quarter at 17 of 48 sites of Ni and 12 of 44 of Ir, against 4% of all others.", "The gradients are those of the magnetic state, whose order, uneven filling of the orbitals or slight distortion can give a site a gradient or an asymmetry that the structure's symmetry forbids. Where it makes a site's atoms differ, the largest is given. An NQR line leaves out the hyperfine field of that order, which would split it.", "The remaining notes are on the crystal's structure and ground state.", "r²SCAN can give a metal moments that are too large, or that the real one lacks, and can choose the wrong order."], "caution": "The crystal's structure or ground state is in some doubt; see the notes after the results.", "values": {"sites": {"Sc": {"Vzz_1e21_V_per_m2": 0.0}, "Ni": {"Vzz_1e21_V_per_m2": 0.79, "asymmetry": 0.0, "Vzz_axis": "along ⟨111⟩", "isotope": "61Ni", "quadrupole_coupling_size_MHz": 3.09, "highest_NQR_line_MHz": 1.55}, "Rh": {"Vzz_1e21_V_per_m2": 0.0}}}, "structure": {"cell": {"a": 6.692}, "sites": [["Sc", "4a", 0, 0, 0], ["Ni", "16e", 0.624, 0.624, 0.624], ["Rh", "4c", 0.25, 0.25, 0.25]], "relaxed_in": "r²SCAN", "starting_structure": "a calculated one from the Alexandria database"}, "ground_state": {"method": "r²SCAN", "program": "our DFT code", "energy_above_hull_meV_per_atom": 50, "magnetic_order": "ferromagnetic"}, "notes_on_the_results": {"notes": ["Among the atoms of Ni, Vzz lies along 4 different directions.", "By Löwdin's projections, Ni's d orbitals hold 8.81 electrons, and dxy + dx²−y² − (dxz + dyz)/2 − dz² is +0.12, with z along the axis of Vzz. These counts move charge from anions to cations, so they compare only between sites with like neighbours, and to about 0.03 electron. A positive imbalance makes Vzz more positive, but uneven p orbitals, which aren't counted, often outweigh it.", "The remaining notes are on the crystal's structure and ground state.", "The ground state leaves out spin–orbit coupling, which is strong on Rh, and can change or remove the moments, and with them the order and any gap."]}, "run_times": {"this_property": ["Our DFT code, r²SCAN single point with electric field gradients, 2 runs (6 atoms, spin-polarised): 66 s (14×14×14 k-mesh) and 1.7 min (17×17×17 k-mesh) on 4 vCPUs (AMD EPYC).", "Our DFT code, r²SCAN single point (6 atoms, 11×11×11 k-mesh, spin-polarised): 48 s on 4 vCPUs (AMD EPYC).", "Together these used 14 vCPU-minutes."]}}